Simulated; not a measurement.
{"formula": "MgTaCoRu", "space_group": "F-43m", "property": "Mössbauer parameters", "of": {"nucleus": "99Ru"}, "method": {"name": "r²SCAN", "program": "dft", "known_error": "In our tests its isomer shifts missed 11 measured ones by 0.06 mm/s on average, of a range of 1.9."}, "notes": ["The parameters are for atoms at rest. Velocities are for the γ ray of 89.4 keV. The coupling is eQVzz, for the excited level's tabulated quadrupole moment Q of +231 mb (Stone, IAEA, INDC(NDS)-0833, 2021).", "The hyperfine field rests on the calculated magnetic order, leaves out its orbital and dipolar parts, which can be as large, and isn't given as a value. In our tests on two oxides, with parallel spins, it was 0.9 and 2.9 times the measured one.", "The isomer shift is against Ru metal, from the density at the nucleus by a straight line that is fitted to the measured shifts of 11 sites. Four of those are complex ions, which we calculated in salts of our own choice. We haven't compared this nucleus's calculated couplings with measured ones.", "Spin–orbit coupling is left out, which can move the gradients at and beside Ta. In our tests it moved some heavy elements' by next to nothing, and Bi's in Bi₂Se₃ by over half.", "The gradients are those of the magnetic state, whose order, uneven filling of the orbitals or slight distortion can give a site a gradient or an asymmetry that the structure's symmetry forbids.", "The remaining notes are on the crystal's structure and ground state.", "r²SCAN puts the magnetic metals Cr, Fe and Co too low in energy beside many of their compounds, so one that has been made can seem unstable, most of all where that element is among its competing phases."], "caution": "The crystal's structure or ground state is in some doubt; see the notes after the results.", "values": {"sites": {"Ru": {"isomer_shift_mm_per_s": -0.03, "quadrupole_coupling_mm_per_s": -0.01, "Vzz_1e21_V_per_m2": -0.107, "asymmetry": 0, "Vzz_axis": "along ⟨100⟩", "contact_hyperfine_field_T": null}}}, "structure": {"cell": {"a": 6.118}, "sites": [["Mg", "4a", 0, 0, 0], ["Ta", "4b", 0.5, 0.5, 0.5], ["Co", "4c", 0.25, 0.25, 0.25], ["Ru", "4d", 0.75, 0.75, 0.75]], "relaxed_in": "r²SCAN", "starting_structure": "a calculated one from the Alexandria database"}, "ground_state": {"method": "r²SCAN", "program": "dft", "energy_above_hull_meV_per_atom": 38, "magnetic_order": "antiferromagnetic"}, "notes_on_the_results": {"notes": ["At Ru the calculation gives a contact hyperfine field of size 6.5 T.", "By Löwdin's projections, Ru's d orbitals hold 7.66 electrons, and dxy + dx²−y² − (dxz + dyz)/2 − dz² is 0.00, with z along the axis of Vzz. These counts move charge from anions to cations, so they compare only between sites with like neighbours, and to about 0.03 electron. A positive imbalance makes Vzz more positive, but uneven p orbitals, which aren't counted, often outweigh it.", "The structure's symmetry would allow no gradient at Ru, but the magnetic order, or a distortion too slight to be shown, breaks that symmetry.", "The remaining notes are on the crystal's structure and ground state.", "DFT often gives a metal weak moments that the real one lacks, so this one's may not be real."]}, "run_times": {"this_property": ["r²SCAN single point with electric field gradients, 2 runs (8 atoms, spin-polarised): 1.8 min (1,694 k-points) and 5.1 min (3,528 k-points) on 16 vCPUs (AMD EPYC).", "r²SCAN single point (8 atoms, 2,048 k-points, spin-polarised): 2.2 min on 16 vCPUs (AMD EPYC).", "Together these used 2.4 vCPU-hours."]}}